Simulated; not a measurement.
{"property": "capture of carriers at a defect's level", "host": "wurtzite ZnO", "formula": "ZnO", "space_group": "P6_3mc", "defect": "Pd on a site of Zn", "symbol": "Pd_Zn", "level": "(0/-1)", "series": ["Capture at the levels of Pd_Zn in wurtzite ZnO", "Capture at the (0/-1) level of Pd_Zn in wurtzite ZnO, alone and with a neighbouring defect", "Capture at the (0/-1) level of defects on a site of Zn in wurtzite ZnO", "Capture at the (0/-1) level of Pd on a cation's site, in several hosts"], "method": "Every value is calculated by DFT, and not measured, in our plane-wave PAW DFT code. Each is under its method's name: the screened hybrid HSE06; DD-r²SCAN, which is r²SCAN with a share of 1/ε∞ = 0.229 of unscreened exact exchange; the middle-range hybrid HISS; or plain r²SCAN, whose gap is too narrow. The cell has 140 sites, on r²SCAN's lattice, with one mean-value k-point and smooth cutoffs centred on 510 eV (HSE06 and HISS) and 540 eV (DD-r²SCAN and r²SCAN). Each charge's start came from a search of many sites, shapes and spins in r²SCAN and HSE06. HSE06 relaxed those starts. To find two states that a downhill path joins, one charge's structure is then given the other charge and relaxed. Each method relaxed both states at those spins, and followed each along the line through the minima, with closed shells kept unpolarised. Lower electronic states were searched for at both minima's structures, and not at the other points. The points take a looser SCF tolerance than the default, which moved a test's energy by under 0.2 meV. Where the carrier leaves its orbital on the defect, the difference of the two curves is extended as a straight line. Levels have Kumagai and Oba's correction (Phys. Rev. B 89, 195205), and count from that method's own band edges. The ions beyond the cell are added, as a second vibration that a point charge displaces, to the relaxation energies, Huang–Rhys factors, light, barriers and cross-sections. Cross-sections follow Alkauskas, Yan and Van de Walle (Phys. Rev. B 90, 075202), on each method's anharmonic curves. All take HSE06's electron–phonon coupling with the bands within 26 meV of the edge, uncorrected for the cell's charge, and a point charge's Sommerfeld factor at HSE06's harmonic mean mass. That analysis is by our own code. There is no spin–orbit coupling, dispersion term, vibrational entropy or narrowing of the gap by vibrations.", "lab_check": {"result": "This kind missed most of the marks that were set before it was compared with measurements. Only its levels passed. The figures are HSE06's, mostly for Si, Ge and GaN, and no gate oxide or silicon nitride was checked.", "levels": "Passed in HSE06 and DD-r²SCAN, and missed in the other two. 55 of 57 were found, and missed by 0.13 eV on average (10% of the gap), and by up to 0.67. DD-r²SCAN's missed by 0.13, HISS's by 0.18 and r²SCAN's by 0.28. Differences within a host missed by 0.14 eV, which is 90% of their mean size, though those over 0.2 eV had the right sign in 93% of pairs. The only three in oxides (Ga₂O₃ and ZnO) were all about 0.4 eV too shallow (34 to 71% of their depth). HSE06's gaps of GaN and AlN are 8% too narrow, and the other hybrids' 5 to 16% too wide. Oxides' gaps may be further off.", "relaxation_energies": "Missed. 20 were too large by 0.17 eV on average (53% of the measured mean), as an offset and not a factor, and the other hybrids' were larger still. In GaN about 0.07 eV of that comes from how the measured ones are defined. Changes within a host were good to 28%, and those over 0.1 eV had the right sign in 96% of pairs. Ten phonon energies were 37% too low, largely as they leave out the ions beyond the cell.", "light": "Missed. All 16 energies were too low, by 0.45 eV on average (17%; DD-r²SCAN's missed by 12% and HISS's by 11%) and by up to 1.3 in ZnO, though changes over 0.2 eV within a host all had the right sign. Ten widths in GaN were within 11% on average, but their order was unreliable.", "cross_sections": "Missed badly. 30 of 44 got a value. The 16 that release under three times their relaxation energy were off by a median factor of 10, and by up to 10⁵. The other 14 were off by a median factor of about 6,000, and by up to 10¹⁰ or more, nearly all too low, as were all 7 at attractive centres.", "barriers": "Missed. The cross-sections' own had a value for only 11, which missed by 0.02 eV on average, or as much as their size. Of the 16 classical barriers on the curves, 8 were under 0.1 eV, and the rest were 0.12 to 2.3 eV. So a high barrier or a small cross-section here doesn't show that the real capture is slow."}, "known_error": "A random sample, of 69 levels of 25 defects, was repeated in HSE06 in a cell about twice as large, at one k-point. In gaps over 2 eV the levels moved by 0.3% of the gap on average, the relaxation energies by 1.5% of their mean and the barriers by 5% of theirs. In narrower gaps those were 1.3%, 7% and 27%, the last mostly in a few cases. Cross-sections typically moved under twofold, but at worst by over 10⁵ (in Ge). By the later, fuller set of those repeats, about one in nine distances between the minima, and one in seven Huang–Rhys factors, moved by 10% or more. Searching 26 crossings in all coordinates changed their barriers by about 20% of their mean, and lowered 5 by over 0.1 eV. In a small cell, VASP's HSE06 repeated 172 sums of the two relaxation energies to 0.3% of their mean in the wider gaps, and to 0.5% in the narrower. In one more it ended in another electronic state, and was 55% higher. A barrier that rests on an extended curve is rough. Searching 47 defects again, with three times the random moves, found a state that was over 0.1 eV lower at 5 of their 154 stable charges (3%), all in oxides.", "definitions": "Q is the mass-weighted distance along the straight line from the higher charge's minimum (x = 0) to the lower's (x = 1). A charge's relaxation energy is its energy at the other's structure above its own minimum. Its phonon energy is from the cell's curvature along Q about that minimum, and its Huang–Rhys factor counts the phonons in its relaxation. A barrier on the curves is the least classical energy at which the two states meet, with the carrier at its band's edge. Tunnelling or a crossing off the line can make a real activation energy far lower, and a repulsive centre's field adds to it. Marcus's is (released − λ)²/4λ, for the mean relaxation energy λ, where the two are within twofold. A capture is inverted if it releases more than the final charge's relaxation energy. Light's energies are vertical ones, between the level and that band's edge. They're given where they lie in the gap and both charges keep the carrier on the defect, and don't show that it glows. A width is at half height, for a Gaussian. It takes one vibration along the line for all those in the cell, and so is narrower than they would give wherever soft and stiff ones both take part. A cross-section is for direct capture by many phonons alone, into one final structure, and is the coefficient over √(3kT/m), with the density-of-states mass. It leaves out capture through excited or hydrogen-like states, other vibrations, Auger capture and light, so a real one can be far larger. The carrier is taken to be in its band, though many oxides trap holes by themselves. A host's atom between the sites, with an empty site beside it, has sometimes just swung aside by about 1 Å, with its bonds whole. A small v is a vacancy.", "notes_with_values_in_HSE06_unless_they_name_another_method": ["Some of these results are doubtful; see the notes after them."], "band_gap_eV": {"HSE06": 2.54, "DD-r²SCAN": 3.35, "HISS": 3.46, "r²SCAN": 1.26}, "level_above_valence_band_eV": {"HSE06": 2.44, "DD-r²SCAN": 2.94, "HISS": 2.96, "r²SCAN": 1.58}, "distance_between_the_minima_u½Å": {"HSE06": 4.5, "DD-r²SCAN": 4.02, "HISS": 3.59, "r²SCAN": 4.73}, "longest_move_of_an_atom_Å": {"HSE06": 0.4, "DD-r²SCAN": 0.35, "HISS": 0.31, "r²SCAN": 0.41}, "part_of_each_relaxation_energy_from_ions_beyond_the_cell_eV": 0.21, "states": [{"charge": 0, "net_spin_μB": 2, "structure_in_HSE06": "One Pd lies on a 4-fold site of Zn, with 4 O at 2.12 to 2.14 Å.", "relaxation_energy_eV": {"HSE06": 1.12, "DD-r²SCAN": 1.15, "HISS": 1.2, "r²SCAN": 0.94}, "phonon_energy_meV": {"HSE06": 24, "DD-r²SCAN": 28, "HISS": 31, "r²SCAN": 21}, "Huang_Rhys_factor": {"HSE06": 41.0, "DD-r²SCAN": 37.0, "HISS": 35.0, "r²SCAN": 39.0}}, {"charge": -1, "net_spin_μB": 1, "structure_in_HSE06": "One Pd lies 0.57 Å from a 4-fold site of Zn, with 4 O at 2.11 to 2.61 Å.", "relaxation_is_a_rough_one_from_an_extended_curve_in": "HSE06", "relaxation_energy_eV": {"HSE06": 1.0, "DD-r²SCAN": 1.01, "HISS": 1.05, "r²SCAN": 0.66}, "phonon_energy_meV": {"HSE06": 18, "DD-r²SCAN": 20, "HISS": 22, "r²SCAN": 16}, "Huang_Rhys_factor": {"HSE06": 47.0, "DD-r²SCAN": 44.0, "HISS": 42.0, "r²SCAN": 30.0}}], "electron_capture": {"reaction": "Pd_Zn(0) + e⁻ → Pd_Zn(-1)", "centre": "neutral", "energy_released_eV": {"HSE06": 0.1, "DD-r²SCAN": 0.41, "HISS": 0.5, "r²SCAN": -0.32}, "barrier_on_the_curves_eV": {"HISS": 0.09}, "Marcus's_barrier_eV": {"HSE06": 0.22, "DD-r²SCAN": 0.1, "HISS": 0.09, "r²SCAN": 0.39}, "absorbed_light_that_frees_the_carrier_eV": {"HSE06": 1.22, "DD-r²SCAN": 1.56, "HISS": 1.7, "r²SCAN": 0.62}, "direct_multiphonon_cross_section_at_300_K_cm²": {"HSE06": 2.1e-18, "DD-r²SCAN": 2.7e-16, "HISS": 5.5e-16, "r²SCAN": 4.1e-22}, "its_range_among_the_hybrids_in_decades": 2.4, "in_HSE06": {"coupling_eV_per_u½Å": 0.033, "coupling_taken_at": "Pd_Zn(-1)", "Sommerfeld_factor_at_300_K": 1.0, "coefficient_at_300_K_cm³_per_s": 4.9e-11, "cross_section_cm²": {"150 K": 3.6e-21, "450 K": 2.1e-17}, "its_activation_energy_near_300_K_eV": 0.18}}, "hole_capture": {"reaction": "Pd_Zn(-1) + h⁺ → Pd_Zn(0)", "centre": "attractive", "energy_released_eV": {"HSE06": 2.44, "DD-r²SCAN": 2.94, "HISS": 2.96, "r²SCAN": 1.58}, "barrier_rests_on_an_extended_curve_in": "DD-r²SCAN and r²SCAN", "Marcus's_barrier_eV": {"HSE06": 0.45, "DD-r²SCAN": 0.8, "HISS": 0.75, "r²SCAN": 0.19}, "emitted_light_eV": {"HSE06": 1.32, "DD-r²SCAN": 1.79, "HISS": 1.76, "r²SCAN": 0.64}, "its_width_at_0_K_eV": {"HSE06": 0.4, "DD-r²SCAN": 0.41, "HISS": 0.44, "r²SCAN": 0.36}, "doubts_on_the_cross_section": "The coupling along the line is very weak, as it is where symmetry forbids it, so other vibrations, or a band just past the edge, may carry the capture. An attractive centre often captures much faster through its hydrogen-like states.", "direct_multiphonon_cross_section_at_300_K_cm²": {"HSE06": 5.6e-22, "DD-r²SCAN": "under 1e-24", "HISS": 1.2e-24, "r²SCAN": 6.1e-18}, "in_HSE06": {"coupling_eV_per_u½Å": 0.0022, "coupling_taken_at": "Pd_Zn(-1)", "Sommerfeld_factor_at_300_K": 15.0, "coefficient_at_300_K_cm³_per_s": 5e-15, "cross_section_cm²": {"150 K": 2e-23, "450 K": 7.1e-21}, "its_activation_energy_near_300_K_eV": 0.15}}, "agreement_between_methods": {"the_level_lies": {"in the gap's upper half": "HSE06, DD-r²SCAN and HISS", "outside the gap": "r²SCAN"}, "the_lower_barrier_on_the_curves_is": {"the electron's": "HSE06, DD-r²SCAN and HISS", "the hole's": "r²SCAN"}, "the_electron's_capture_is": {"not inverted": "HSE06, DD-r²SCAN, HISS and r²SCAN"}, "the_hole's_capture_is": {"inverted": "HSE06, DD-r²SCAN, HISS and r²SCAN"}, "range_of_λ_among_the_hybrids_as_percent_of_its_mean": 6}, "atoms_in_HSE06": {"orbital_that_takes_the_carrier": "By Löwdin's projections at x = 0.5 and one k-point, which can make like atoms differ, it has 66% on Pd1 (mostly d) and 16% on O1 (mostly p), and 1% on the half of the atoms that is furthest from the defect.", "bonds_and_near_distances_that_change_most_Å_from_0_to_-1": ["O1–Pd1 2.123 → 2.614", "O3–Pd1 2.136 → 2.297", "Zn1–O1 1.976 → 1.906", "Zn4–O1 1.964 → 1.899", "Zn3–O1 1.963 → 1.899", "Zn2–O3 1.970 → 1.929"], "columns": "atom | place at x = 0, in Å from the defect's middle | move to x = 1, in Å | moments at x = 0 and 1, in μB | Bader charges likewise", "nearest_atoms": ["Pd1 | 0.00 0.00 0.00 | 0.34 0.20 -0.05 | 1.38 0.75 | 0.97 0.51", "O1 | -1.78 -1.03 -0.52 | -0.10 -0.06 -0.03 | 0.16 0.00 | -1.22 -1.29", "O2 | -0.20 2.05 -0.55 | -0.03 0.11 -0.02 | 0.10 0.04 | -1.25 -1.25", "O3 | -0.11 -0.06 2.13 | 0.01 0.00 0.06 | 0.15 0.07 | -1.22 -1.26", "O4 | 1.68 -1.20 -0.55 | 0.07 -0.08 -0.02 | 0.09 0.04 | -1.25 -1.25", "Zn1 | -1.74 -1.01 -2.50 | 0.01 0.01 0.05 | 0.01 0.00 | 1.31 1.30", "Zn2 | -0.13 1.82 2.73 | 0.00 -0.01 -0.02 | 0.01 0.00 | 1.31 1.31", "Zn3 | -3.36 -0.05 0.12 | 0.02 -0.02 -0.01 | 0.01 0.00 | 1.31 1.30", "Zn4 | -1.73 -2.88 0.12 | -0.01 0.02 0.00 | 0.01 0.00 | 1.31 1.30"]}, "curves_in_HSE06": {"columns": "x | Q in u½Å | the cell's energy in eV above its own minimum, of Pd_Zn(0) | of Pd_Zn(-1). Brackets mark a point that the curve leaves out, as one charge's electrons are changing their state there or before it, and a dash one that wasn't obtained.", "points": ["-1.02 | -4.60 | 2.672 | –", "-0.81 | -3.65 | 1.455 | –", "-0.58 | -2.62 | 0.647 | –", "-0.35 | -1.57 | 0.204 | (1.091)", "0.00 | 0.00 | 0.000 | (0.750)", "0.25 | 1.12 | 0.076 | 0.430", "0.50 | 2.25 | 0.272 | 0.191", "0.75 | 3.37 | 0.557 | 0.048", "1.00 | 4.50 | 0.912 | 0.000", "1.43 | 6.42 | 1.671 | 0.147", "1.86 | 8.37 | 2.631 | 0.620", "2.27 | 10.20 | (3.650) | 1.429", "2.67 | 11.99 | – | 2.639"]}, "host_crystal": {"primitive_cell_Å": ["3.2354 0.0000 0.0000", "-1.6177 2.8020 0.0000", "0.0000 0.0000 5.2115"], "supercell_matrix": [[2, 4, -1], [1, -3, -1], [-4, -3, -1]], "nearest_image_Å": 12.4, "means_over_directions_in_r²SCAN": {"optical_permittivity": 4.36, "static_permittivity": 9.08, "mean_longitudinal_optical_phonon_meV": 70}, "masses_of_one_band_and_valley_in_HSE06": {"electron": {"density_of_states": 0.25, "harmonic_mean": 0.25}, "hole": {"density_of_states": 1.7, "harmonic_mean": 0.7}}}, "notes_on_the_results": {"notes_with_values_in_HSE06_unless_they_name_another_method": ["In r²SCAN the level lies outside the gap, so one of the two charges would give up its carrier to a band.", "In r²SCAN the relaxation energy of Pd_Zn(-1) is from a calculated point that the curves leave out, where the carrier has partly spread. The extended curve passes above it, at 0.81 eV, since the spreading lowers that point and the extension can overshoot."]}, "run_times": ["HSE06 relaxation and search for lower electronic states in our DFT code, 3 runs (140 atoms): 30 to 39 s each on one H200.", "HSE06 in our DFT code: both charges' relaxations, the points of both curves, and the searches for lower electronic states (140 atoms): 287 s on one H200.", "HSE06 relaxation of the perfect supercell, and band edges in the primitive cell, in our DFT code (140 atoms): 13 s on one H200.", "HSE06 electron–phonon couplings with the band edges in our DFT code (140 atoms): 132 s on one H200.", "DD-r²SCAN in our DFT code: both charges' relaxations, the points of both curves, and the searches for lower electronic states (140 atoms): 316 s on one H200.", "DD-r²SCAN relaxation of the perfect supercell, and band edges in the primitive cell, in our DFT code (140 atoms): 17 s on one H200.", "HISS in our DFT code: both charges' relaxations, the points of both curves, and the searches for lower electronic states (140 atoms): 308 s on one H200.", "HISS relaxation of the perfect supercell, and band edges in the primitive cell, in our DFT code (140 atoms): 26 s on one H200.", "r²SCAN in our DFT code: both charges' relaxations, the points of both curves, and the searches for lower electronic states (140 atoms): 1,478 s on 32 vCPUs (Intel Xeon).", "r²SCAN relaxation of the perfect supercell, and band edges in the primitive cell, in our DFT code (140 atoms): 12 s on 32 vCPUs (AMD EPYC)."]}